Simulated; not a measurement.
{"property": "capture of carriers at a defect's level", "host": "orthorhombic Si₂N₂O", "formula": "Si2N2O", "space_group": "Cmc2_1", "defect": "Sn on a site of Si", "symbol": "Sn_Si", "level": "(-1/-2)", "series": ["Capture at the levels of Sn_Si in orthorhombic Si₂N₂O", "Capture at the (-1/-2) level of Sn_Si in orthorhombic Si₂N₂O, alone and with a neighbouring defect", "Capture at the (-1/-2) level of defects on a site of Si in orthorhombic Si₂N₂O", "Capture at the (-1/-2) level of Sn on a cation's site, in several hosts"], "method": "Every value is calculated by DFT, and not measured, in our plane-wave PAW DFT code. Each is under its method's name: the screened hybrid HSE06; DD-r²SCAN, which is r²SCAN with a share of 1/ε∞ = 0.311 of unscreened exact exchange; the middle-range hybrid HISS; or plain r²SCAN, whose gap is too narrow. The cell has 160 sites, on r²SCAN's lattice, with one mean-value k-point and smooth cutoffs centred on 510 eV (HSE06 and HISS) and 540 eV (DD-r²SCAN and r²SCAN). Each charge's start came from a search of many sites, shapes and spins in r²SCAN and HSE06. HSE06 relaxed those starts. To find two states that a downhill path joins, one charge's structure is then given the other charge and relaxed. Each method relaxed both states at those spins, and followed each along the line through the minima, with closed shells kept unpolarised. Lower electronic states were searched for at both minima's structures, and not at the other points. The points take a looser SCF tolerance than the default, which moved a test's energy by under 0.2 meV. Where the carrier leaves its orbital on the defect, the difference of the two curves is extended as a straight line. Levels have Kumagai and Oba's correction (Phys. Rev. B 89, 195205), and count from that method's own band edges. The ions beyond the cell are added, as a second vibration that a point charge displaces, to the relaxation energies, Huang–Rhys factors, light, barriers and cross-sections. Cross-sections follow Alkauskas, Yan and Van de Walle (Phys. Rev. B 90, 075202), on each method's anharmonic curves. All take HSE06's electron–phonon coupling with the bands within 26 meV of the edge, uncorrected for the cell's charge, and a point charge's Sommerfeld factor at HSE06's harmonic mean mass. That analysis is by our own code. There is no spin–orbit coupling, dispersion term, vibrational entropy or narrowing of the gap by vibrations.", "lab_check": {"result": "This kind missed most of the marks that were set before it was compared with measurements. Only its levels passed. The figures are HSE06's, mostly for Si, Ge and GaN, and no gate oxide or silicon nitride was checked.", "levels": "Passed in HSE06 and DD-r²SCAN, and missed in the other two. 55 of 57 were found, and missed by 0.13 eV on average (10% of the gap), and by up to 0.67. DD-r²SCAN's missed by 0.13, HISS's by 0.18 and r²SCAN's by 0.28. Differences within a host missed by 0.14 eV, which is 90% of their mean size, though those over 0.2 eV had the right sign in 93% of pairs. The only three in oxides (Ga₂O₃ and ZnO) were all about 0.4 eV too shallow (34 to 71% of their depth). HSE06's gaps of GaN and AlN are 8% too narrow, and the other hybrids' 5 to 16% too wide. Oxides' gaps may be further off.", "relaxation_energies": "Missed. 20 were too large by 0.17 eV on average (53% of the measured mean), as an offset and not a factor, and the other hybrids' were larger still. In GaN about 0.07 eV of that comes from how the measured ones are defined. Changes within a host were good to 28%, and those over 0.1 eV had the right sign in 96% of pairs. Ten phonon energies were 37% too low, largely as they leave out the ions beyond the cell.", "light": "Missed. All 16 energies were too low, by 0.45 eV on average (17%; DD-r²SCAN's missed by 12% and HISS's by 11%) and by up to 1.3 in ZnO, though changes over 0.2 eV within a host all had the right sign. Ten widths in GaN were within 11% on average, but their order was unreliable.", "cross_sections": "Missed badly. 30 of 44 got a value. The 16 that release under three times their relaxation energy were off by a median factor of 10, and by up to 10⁵. The other 14 were off by a median factor of about 6,000, and by up to 10¹⁰ or more, nearly all too low, as were all 7 at attractive centres.", "barriers": "Missed. The cross-sections' own had a value for only 11, which missed by 0.02 eV on average, or as much as their size. Of the 16 classical barriers on the curves, 8 were under 0.1 eV, and the rest were 0.12 to 2.3 eV. So a high barrier or a small cross-section here doesn't show that the real capture is slow."}, "known_error": "A random sample, of 69 levels of 25 defects, was repeated in HSE06 in a cell about twice as large, at one k-point. In gaps over 2 eV the levels moved by 0.3% of the gap on average, the relaxation energies by 1.5% of their mean and the barriers by 5% of theirs. In narrower gaps those were 1.3%, 7% and 27%, the last mostly in a few cases. Cross-sections typically moved under twofold, but at worst by over 10⁵ (in Ge). By the later, fuller set of those repeats, about one in nine distances between the minima, and one in seven Huang–Rhys factors, moved by 10% or more. Searching 26 crossings in all coordinates changed their barriers by about 20% of their mean, and lowered 5 by over 0.1 eV. In a small cell, VASP's HSE06 repeated 172 sums of the two relaxation energies to 0.3% of their mean in the wider gaps, and to 0.5% in the narrower. In one more it ended in another electronic state, and was 55% higher. A barrier that rests on an extended curve is rough. Searching 47 defects again, with three times the random moves, found a state that was over 0.1 eV lower at 5 of their 154 stable charges (3%), all in oxides.", "definitions": "Q is the mass-weighted distance along the straight line from the higher charge's minimum (x = 0) to the lower's (x = 1). A charge's relaxation energy is its energy at the other's structure above its own minimum. Its phonon energy is from the cell's curvature along Q about that minimum, and its Huang–Rhys factor counts the phonons in its relaxation. A barrier on the curves is the least classical energy at which the two states meet, with the carrier at its band's edge. Tunnelling or a crossing off the line can make a real activation energy far lower, and a repulsive centre's field adds to it. Marcus's is (released − λ)²/4λ, for the mean relaxation energy λ, where the two are within twofold. A capture is inverted if it releases more than the final charge's relaxation energy. Light's energies are vertical ones, between the level and that band's edge. They're given where they lie in the gap and both charges keep the carrier on the defect, and don't show that it glows. A width is at half height, for a Gaussian. It takes one vibration along the line for all those in the cell, and so is narrower than they would give wherever soft and stiff ones both take part. A cross-section is for direct capture by many phonons alone, into one final structure, and is the coefficient over √(3kT/m), with the density-of-states mass. It leaves out capture through excited or hydrogen-like states, other vibrations, Auger capture and light, so a real one can be far larger. The carrier is taken to be in its band, though many oxides trap holes by themselves. A host's atom between the sites, with an empty site beside it, has sometimes just swung aside by about 1 Å, with its bonds whole. A small v is a vacancy.", "notes_with_values_in_HSE06_unless_they_name_another_method": ["Some of these results are doubtful; see the notes after them."], "band_gap_eV": {"HSE06": 6.6, "DD-r²SCAN": 8.05, "HISS": 7.43, "r²SCAN": 5.63}, "level_above_valence_band_eV": {"HSE06": 4.41, "DD-r²SCAN": 5.46, "HISS": 5.09, "r²SCAN": 3.81}, "distance_between_the_minima_u½Å": {"HSE06": 5.39, "DD-r²SCAN": 5.29, "HISS": 5.39, "r²SCAN": 5.3}, "longest_move_of_an_atom_Å": {"HSE06": 0.86, "DD-r²SCAN": 0.8, "HISS": 0.81, "r²SCAN": 0.85}, "part_of_each_relaxation_energy_from_ions_beyond_the_cell_eV": 0.24, "states": [{"charge": -1, "net_spin_μB": 1, "structure_in_HSE06": "One Sn lies 0.43 Å from a 4-fold site of Si, with 1 O at 2.02 Å and 3 N at 2.06 to 2.11 Å.", "relaxation_energy_eV": {"HSE06": 2.06, "DD-r²SCAN": 2.27, "HISS": 2.32, "r²SCAN": 1.95}, "phonon_energy_meV": {"HSE06": 29, "DD-r²SCAN": 31, "HISS": 30, "r²SCAN": 28}, "Huang_Rhys_factor": {"HSE06": 65.0, "DD-r²SCAN": 68.0, "HISS": 70.0, "r²SCAN": 62.0}}, {"charge": -2, "net_spin_μB": 0, "structure_in_HSE06": "One O lies between the sites, with 2 Si at 1.75 to 1.80 Å and 1 Sn at 2.29 Å. One Sn lies 0.57 Å from a 4-fold site of Si, with 3 N at 2.06 to 2.13 Å, 1 O at 2.29 Å and 1 Si at 2.54 Å. A 2-fold site of O is empty, 1.51 Å from the O and 1.10 Å from the Sn. Those two atoms are 2.29 Å apart.", "relaxation_energy_eV": {"HSE06": 1.95, "DD-r²SCAN": 1.98, "HISS": 2.04, "r²SCAN": 1.81}, "phonon_energy_meV": {"HSE06": 48, "DD-r²SCAN": 48, "HISS": 48, "r²SCAN": 47}, "Huang_Rhys_factor": {"HSE06": 37.0, "DD-r²SCAN": 38.0, "HISS": 39.0, "r²SCAN": 35.0}}], "electron_capture": {"reaction": "Sn_Si(-1) + e⁻ → Sn_Si(-2)", "centre": "repulsive", "energy_released_eV": {"HSE06": 2.18, "DD-r²SCAN": 2.59, "HISS": 2.34, "r²SCAN": 1.82}, "barrier_on_the_curves_eV": {"HSE06": 0.03, "HISS": 0.04, "r²SCAN": 0.0}, "Marcus's_barrier_eV": {"HSE06": 0.0, "DD-r²SCAN": 0.02, "HISS": 0.0, "r²SCAN": 0.0}, "emitted_light_eV": {"HSE06": 0.24, "DD-r²SCAN": 0.61, "HISS": 0.29}, "absorbed_light_that_frees_the_carrier_eV": {"HSE06": 4.25, "DD-r²SCAN": 4.86, "HISS": 4.65, "r²SCAN": 3.77}, "direct_multiphonon_cross_section_at_300_K_cm²": {"HSE06": 4.1e-18, "DD-r²SCAN": 3.5e-19, "HISS": 3.2e-18, "r²SCAN": 8.1e-18}, "its_range_among_the_hybrids_in_decades": 1.1, "in_HSE06": {"coupling_eV_per_u½Å": 0.019, "coupling_taken_at": "Sn_Si(-2)", "Sommerfeld_factor_at_300_K": 0.00042, "coefficient_at_300_K_cm³_per_s": 7.1e-11, "cross_section_cm²": {"150 K": 3.7e-19, "450 K": 1.3e-17}, "its_activation_energy_near_300_K_eV": 0.08}}, "hole_capture": {"reaction": "Sn_Si(-2) + h⁺ → Sn_Si(-1)", "centre": "attractive", "energy_released_eV": {"HSE06": 4.41, "DD-r²SCAN": 5.46, "HISS": 5.09, "r²SCAN": 3.81}, "barrier_on_the_curves_eV": {"HSE06": "not found, as too few points count", "DD-r²SCAN": "not found, as too few points count", "HISS": "not found, as too few points count"}, "Marcus's_barrier_eV": {"HSE06": 0.72, "DD-r²SCAN": 1.3, "HISS": 0.97, "r²SCAN": 0.5}, "emitted_light_eV": {"HSE06": 2.35, "DD-r²SCAN": 3.18, "HISS": 2.78, "r²SCAN": 1.86}, "its_width_at_0_K_eV": {"HSE06": 0.56, "DD-r²SCAN": 0.59, "HISS": 0.59, "r²SCAN": 0.54}, "absorbed_light_that_frees_the_carrier_eV": {"HSE06": 6.36, "DD-r²SCAN": 7.44, "HISS": 7.14, "r²SCAN": 5.62}, "doubts_on_the_cross_section": "An attractive centre often captures much faster through its hydrogen-like states.", "direct_multiphonon_cross_section_at_300_K_cm²": {"r²SCAN": 4.1e-19}, "in_HSE06": {"coupling_eV_per_u½Å": 0.044, "coupling_taken_at": "Sn_Si(-1)", "Sommerfeld_factor_at_300_K": 82.0}}, "agreement_between_methods": {"the_level_lies": {"in the gap's upper half": "HSE06, DD-r²SCAN, HISS and r²SCAN"}, "the_electron's_capture_is": {"inverted": "HSE06, DD-r²SCAN, HISS and r²SCAN"}, "the_hole's_capture_is": {"inverted": "HSE06, DD-r²SCAN, HISS and r²SCAN"}, "range_of_λ_among_the_hybrids_as_percent_of_its_mean": 8}, "atoms_in_HSE06": {"orbital_that_takes_the_carrier": "By Löwdin's projections at x = 0.5 and one k-point, which can make like atoms differ, it has 46% on Sn1 (mostly s), 20% on O1 (mostly p) and 12% on N2 (mostly p), and 1% on the half of the atoms that is furthest from the defect.", "bonds_and_near_distances_that_change_most_Å_from_-1_to_-2": ["Si2–O1 2.812 → 1.797", "O1–Sn1 2.025 → 2.288", "Si2–N7 1.730 → 1.900", "Si1–O1 1.612 → 1.754", "Si1–N4 1.748 → 1.844", "Si2–N6 1.729 → 1.780"], "columns": "atom | place at x = 0, in Å from the defect's middle | move to x = 1, in Å | moments at x = 0 and 1, in μB | Bader charges likewise", "nearest_atoms": ["Sn1 | 0.00 0.00 0.00 | 0.19 -0.03 0.04 | 0.43 0.00 | 1.81 1.46", "O1 | 1.69 0.25 1.09 | 0.03 -0.57 0.63 | 0.17 0.00 | -1.52 -1.65", "N1 | -1.46 1.11 0.93 | 0.16 -0.01 -0.01 | 0.04 0.00 | -2.21 -2.20", "N2 | -0.91 -0.46 -1.80 | 0.11 0.05 0.05 | 0.14 0.00 | -2.21 -2.24", "N3 | -0.63 -1.81 0.88 | 0.03 0.00 0.01 | 0.01 0.00 | -2.22 -2.23", "Si1 | 3.00 -0.19 0.27 | -0.29 -0.05 0.01 | 0.03 0.00 | 3.21 2.89", "N4 | 3.18 -0.35 -1.47 | 0.02 -0.03 -0.03 | 0.01 0.00 | -2.40 -2.38", "Si2 | 2.82 -1.86 2.56 | -0.20 0.17 -0.09 | 0.00 0.00 | 3.24 3.24", "N5 | 4.10 1.00 0.87 | -0.32 0.02 0.02 | 0.01 0.00 | -2.39 -2.39", "N6 | 3.29 -0.39 3.33 | 0.14 -0.04 0.10 | 0.01 0.00 | -2.39 -2.38", "N7 | 3.71 -3.14 3.31 | -0.07 0.06 -0.05 | 0.00 0.00 | -2.39 -2.36"]}, "curves_in_HSE06": {"columns": "x | Q in u½Å | the cell's energy in eV above its own minimum, of Sn_Si(-1) | of Sn_Si(-2). Brackets mark a point that the curve leaves out, as one charge's electrons are changing their state there or before it, and a dash one that wasn't obtained.", "points": ["-0.84 | -4.50 | 2.600 | 5.121", "-0.63 | -3.38 | 1.410 | 3.850", "-0.43 | -2.30 | 0.622 | 2.918", "-0.23 | -1.26 | 0.173 | 2.254", "0.00 | 0.00 | 0.000 | 1.703", "0.12 | 0.67 | 0.042 | 1.479", "0.25 | 1.35 | 0.155 | 1.271", "0.38 | 2.02 | 0.322 | 1.056", "0.50 | 2.69 | 0.528 | 0.819", "0.62 | 3.37 | 0.766 | 0.561", "0.75 | 4.04 | 1.043 | 0.305", "0.88 | 4.72 | 1.379 | 0.093", "1.00 | 5.39 | 1.821 | 0.000", "1.16 | 6.26 | 2.690 | 0.255", "1.24 | 6.68 | 3.311 | 0.640", "1.33 | 7.17 | (4.326) | 1.458", "1.41 | 7.61 | – | 2.668"]}, "host_crystal": {"primitive_cell_Å": ["0.0000 0.0000 4.8559", "4.4423 2.7505 0.0000", "-4.4423 2.7505 0.0000"], "supercell_matrix": [[-2, 2, 1], [-2, -2, -1], [0, -2, 1]], "nearest_image_Å": 13.5, "means_over_directions_in_r²SCAN": {"optical_permittivity": 3.21, "static_permittivity": 5.98, "mean_longitudinal_optical_phonon_meV": 130}, "masses_of_one_band_and_valley_in_HSE06": {"electron": {"density_of_states": 0.46, "harmonic_mean": 0.46}, "hole": {"density_of_states": 2.3, "harmonic_mean": 2.3}}}, "notes_on_the_results": {"notes_with_values_in_HSE06_unless_they_name_another_method": ["Sn_Si(-1) is never the lowest charge (a negative U), by at least 0.35 eV: 0 and -2 are equal at 4.76 eV from the valence band's edge.", "In HSE06, DD-r²SCAN, HISS and r²SCAN an atom moves by over 0.6 Å, so one straight vibration describes the change only roughly."]}, "run_times": ["HSE06 relaxation and search for lower electronic states in our DFT code, 3 runs (160 atoms): 16 to 30 s each on one H100.", "HSE06 in our DFT code: both charges' relaxations, the points of both curves, and the searches for lower electronic states (160 atoms): 163 s on one H100.", "HSE06 relaxation of the perfect supercell, and band edges in the primitive cell, in our DFT code (160 atoms): 15 s on one H200.", "HSE06 electron–phonon couplings with the band edges in our DFT code (160 atoms): 112 s on one H100.", "DD-r²SCAN in our DFT code: both charges' relaxations, the points of both curves, and the searches for lower electronic states (160 atoms): 211 s on one H100.", "DD-r²SCAN relaxation of the perfect supercell, and band edges in the primitive cell, in our DFT code (160 atoms): 26 s on one H200.", "HISS in our DFT code: both charges' relaxations, the points of both curves, and the searches for lower electronic states (160 atoms): 207 s on one H100.", "HISS relaxation of the perfect supercell, and band edges in the primitive cell, in our DFT code (160 atoms): 36 s on one H200.", "r²SCAN in our DFT code: both charges' relaxations, the points of both curves, and the searches for lower electronic states (160 atoms): 539 s on 32 vCPUs (AMD EPYC).", "r²SCAN relaxation of the perfect supercell, and band edges in the primitive cell, in our DFT code (160 atoms): 18 s on 32 vCPUs (AMD EPYC)."]}